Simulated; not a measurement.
{"formula": "TiPdAs", "space_group": "P-62m", "property": "magnetic moments under pressure", "method": {"name": "r²SCAN, from cells of slightly less and more volume with the shape and atoms relaxed, at 0 K", "program": "dft", "known_error": "In our tests of r²SCAN on three strongly magnetic metals, the net moment's fall with pressure was within 12% of the measured one in two of them, but three times too small in YFe₂, and in 29 crystals whose d ln m/d ln V was 1 or more, another meta-GGA found no magnetic order in half, and typically differed by a factor of two in the rest."}, "notes": ["The remaining notes are on the crystal's structure and ground state.", "r²SCAN can give a metal moments that are too large, or that the real one lacks, and can choose the wrong order."], "caution": "The crystal's structure or ground state is in some doubt; see the notes after the results.", "values": {"log_moment_slope_with_log_volume": 1.49, "hydrostatic_bulk_modulus_GPa": 150}, "structure": {"cell": {"a": 6.536, "c": 3.847}, "sites": [["Ti", "3f", 0.4109, 0, 0], ["Pd", "3g", 0.7404, 0, 0.5], ["As", "1a", 0, 0, 0], ["As", "2d", "1/3", "2/3", 0.5]], "relaxed_in": "r²SCAN", "starting_structure": "a calculated one from the Materials Project"}, "ground_state": {"method": "r²SCAN", "program": "dft", "energy_above_hull_meV_per_atom": 36, "magnetic_order": "antiferromagnetic"}, "notes_on_the_results": {"notes": ["With 2% less and more volume (steps of 0.02 in ln V), and the shape and atoms relaxed, in the same magnetic order, the pressure changes by +3.15 and −2.86 GPa, which is a bulk modulus of 150 GPa. Each 1% of volume changes a by 0.31% and c by 0.39%.", "The integral of the spin density's size, which is 0.37 μB per atom, changes by −2.98% when squeezed and by +2.99% when stretched, so d ln m/d ln V is 1.49.", "The remaining notes are on the crystal's structure and ground state.", "The ground state's bands, in r²SCAN, touch or overlap only slightly, and that functional can close a real gap."]}, "run_times": {"this_property": ["r²SCAN relaxation in a fixed cell, 5 runs (18 atoms, 448 k-points, spin-polarised): from 47 s (1 step) to 65 s (4 steps) on 16 vCPUs (AMD EPYC), summing to 4.7 min."]}}